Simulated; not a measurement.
{"formula": "Sr2Pd4InSi3", "space_group": "P-4m2", "property": "plasma frequency and Fermi velocity", "method": {"name": "r²SCAN", "program": "The DFT code and BoltzTraP2 26.3.1", "known_error": "In our tests on 28 metals, its plasma frequencies missed the measured ones by 13% in the median and were mostly too high, most of all in the magnets Fe and FeSn, at 1.7 and 2.6 times the measured."}, "notes": ["BoltzTraP2 interpolated the bands from 270 irreducible k-points. The sums over the Fermi surface are at 300 K, without spin–orbit coupling. The plasma frequency is Drude's, unscreened. All electrons are taken to have one mean free path λ, which isn't calculated. Correlations that make electrons heavier are left out."], "values": {"plasma_frequency_eV": 4.61, "rms_fermi_velocity_1e5_m_per_s": 5.6, "resistivity_times_mean_free_path_1e-16_ohm_m2": 13.6, "lowest_plasma_frequency_eV": 3.68, "highest_plasma_frequency_eV": 5.01, "resistivity_times_mean_free_path_along_best_axis_1e-16_ohm_m2": 11.1, "resistivity_times_mean_free_path_along_worst_axis_1e-16_ohm_m2": 24.7}, "structure": {"cell": {"a": 4.357, "c": 10.314}, "sites": [["Sr", "2g", 0, 0.5, 0.2438], ["Pd", "1a", 0, 0, 0], ["Pd", "1b", 0.5, 0.5, 0], ["Pd", "2g", 0, 0.5, 0.6486], ["In", "1c", 0.5, 0.5, 0.5], ["Si", "1d", 0, 0, 0.5], ["Si", "2g", 0, 0.5, 0.8854]], "relaxed_in": "r²SCAN", "starting_structure": "a calculated one from the Alexandria database"}, "ground_state": {"method": "r²SCAN", "program": "dft", "energy_above_hull_meV_per_atom": 47, "magnetic_order": "none"}, "notes_on_the_results": {"notes": ["The plasma frequency is 5.01 eV in the ab plane and 3.68 along c, with a root mean square of 4.61. On their own k-mesh, these sums have 0.51 states per eV and atom at the Fermi level.", "The resistivity times λ is 11.1 × 10⁻¹⁶ Ω m² in the ab plane and 24.7 along c, with a harmonic mean of 13.6."]}, "run_times": {"this_property": ["r²SCAN single point with band energies (10 atoms, 256 k-points, bands at 50 k-points): 28 s on 4 vCPUs (AMD EPYC).", "r²SCAN single point with band energies, 4 runs (10 atoms, 256 k-points): from 15 s (bands at 270 k-points) to 31 s (bands at 320 k-points) on 16 vCPUs (AMD EPYC), summing to 96 s.", "BoltzTraP2, band interpolation and Boltzmann transport, 3 runs (10 atoms, 8 bands): from 4 s (115 irreducible k-points) to 6 s (270 irreducible k-points) on 4 vCPUs (AMD EPYC), summing to 15 s.", "Together these used 28 vCPU-minutes."]}}